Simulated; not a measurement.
{"formula": "RbTaWO6", "space_group": "Imma", "property": "effective masses", "method": {"name": "r²SCAN without spin–orbit coupling or phonons, as the bare bands' conductivity masses, averaged over each edge's carriers at 300 K", "program": "The DFT code and BoltzTraP2 26.3.1", "known_error": "In our tests against HSE06 with spin–orbit coupling, r²SCAN's mean masses were 8% off for the electrons of 12 semiconductors and 13% off for the holes of nine, which were mostly too light."}, "notes": ["A carrier's mass is the harmonic mean over directions.", "The distance to the next band is the least at one k-point, among the states within 0.1 eV of the edge.", "Spin–orbit coupling on its heavy atoms can change the masses markedly.", "Coordinates of k are in the reciprocal axes of the conventional cell.", "The remaining notes are on the crystal's structure and ground state.", "In a wide-gap oxide of Ti, V, Nb, Ta, Mo or W, the gap in r²SCAN is typically 0 to 15% below the measured edge of absorption, by our tests.", "With spin–orbit coupling a gap in r²SCAN is usually too narrow, so it needn't be nearer the real one than the gap without."], "structure": {"cell": {"a": 7.292, "b": 7.346, "c": 10.375}, "sites": [["Rb", "4e", 0, 0.25, 0.6343], ["Ta", "4a", 0, 0, 0], ["W", "4c", 0.25, 0.25, 0.25], ["O", "4e", 0, 0.25, 0.308], ["O", "4e", 0, 0.25, 0.9349], ["O", "16j", 0.1905, 0.0673, 0.1275]], "relaxed_in": "r²SCAN", "starting_structure": "a calculated one from the Alexandria database"}, "values": {"electron_mass_mₑ": 1.8, "electron_masses_by_direction_mₑ": {"along a": 0.87, "along c": 3.3, "along b": 5.2}, "electron_density_of_states_mass_mₑ": 2.1, "effective_density_of_conduction_states_at_300_K_per_cm3": 7.5e+19, "conduction_bottom_at": "Γ", "distance_to_the_next_conduction_band_eV": 0.05, "hole_mass_mₑ": 2.2, "hole_masses_by_direction_mₑ": {"along b": 1.3, "along c": 2.8, "along a": 4.8}, "hole_density_of_states_mass_mₑ": 6.2, "effective_density_of_valence_states_at_300_K_per_cm3": 3.9e+20, "valence_top_at": "near k = (0, 0.68, 0)", "distance_to_the_next_valence_band_eV": 0.0}, "ground_state": {"method": "r²SCAN", "program": "dft", "energy_above_hull_meV_per_atom": 10, "magnetic_order": "none"}, "notes_on_the_results": {"notes": ["The remaining notes are on the crystal's structure and ground state.", "The crystal lies 10 meV per atom above another structure of this formula, one built by analogy with a form of RbWSbO₆, in space group Ima2."]}, "run_times": {"this_property": ["r²SCAN single point with band energies, 6 runs (18 atoms, 45 k-points): from 16 s (bands at 38 k-points) to 43 s (bands at 320 k-points) on 16 vCPUs (Intel Xeon), summing to 2.7 min.", "BoltzTraP2, band interpolation and Boltzmann transport (18 atoms, 11 bands, 601 irreducible k-points): 19 s on 4 vCPUs (AMD EPYC).", "Together these used 44 vCPU-minutes."]}}